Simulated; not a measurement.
{"formula": "K2RuO4", "space_group": "Pnma", "property": "Mössbauer parameters", "of": {"nucleus": "99Ru"}, "method": {"name": "r²SCAN", "program": "dft", "known_error": "In our tests its isomer shifts missed 11 measured ones by 0.06 mm/s on average, of a range of 1.9."}, "notes": ["The parameters are for atoms at rest. Velocities are for the γ ray of 89.4 keV. The coupling is eQVzz, for the excited level's tabulated quadrupole moment Q of +231 mb (Stone, IAEA, INDC(NDS)-0833, 2021).", "The hyperfine field rests on the calculated magnetic order, leaves out its orbital and dipolar parts, which can be as large, and isn't given as a value. In our tests on two oxides, with parallel spins, it was 0.9 and 2.9 times the measured one.", "The isomer shift is against Ru metal, from the density at the nucleus by a straight line that is fitted to the measured shifts of 11 sites. Four of those are complex ions, which we calculated in salts of our own choice. We haven't compared this nucleus's calculated couplings with measured ones.", "The gradients are those of the magnetic state, whose order, uneven filling of the orbitals or slight distortion can give a site a gradient or an asymmetry that the structure's symmetry forbids.", "The gradient at Ru depends on how its open d shell is filled, which spin–orbit coupling, left out here, can change. In our tests on four salts of Fe with nearly degenerate d orbitals, the splittings were mostly 1.6 to 3 times too large.", "The remaining notes are on the crystal's structure and ground state.", "r²SCAN can choose the wrong magnetic order, or give one to a crystal that really has none."], "caution": "The crystal's structure or ground state is in some doubt; see the notes after the results.", "structure": {"cell": {"a": 7.75, "b": 6.07, "c": 10.66}, "sites": [["K", "4c", 0, 0.25, 0.2065], ["K", "4c", 0.1525, 0.25, 0.5677], ["Ru", "4c", 0.2117, 0.25, 0.9202], ["O", "4c", 0.3173, 0.25, 0.069], ["O", "4c", 0.4861, 0.25, 0.5644], ["O", "8d", 0.212, 0.5129, 0.3408]], "relaxed_in": "r²SCAN", "starting_structure": "a calculated one from the Materials Project"}, "values": {"sites": {"Ru": {"isomer_shift_mm_per_s": 0.47, "quadrupole_coupling_mm_per_s": 0.04, "Vzz_1e21_V_per_m2": 0.53, "asymmetry": 0.48, "Vzz_axis": "at 27° to its shortest bond (to O)", "contact_hyperfine_field_T": null}}}, "ground_state": {"method": "r²SCAN", "program": "dft", "energy_above_hull_meV_per_atom": 33, "magnetic_order": "antiferromagnetic"}, "notes_on_the_results": {"notes": ["At Ru the calculation gives a contact hyperfine field of size 30.6 T.", "By Löwdin's projections, Ru's d orbitals hold 6.01 electrons, and dxy + dx²−y² − (dxz + dyz)/2 − dz² is +0.07, with z along the axis of Vzz. These counts move charge from anions to cations, so they compare only between sites with like neighbours, and to about 0.03 electron. A positive imbalance makes Vzz more positive, but uneven p orbitals, which aren't counted, often outweigh it.", "The remaining notes are on the crystal's structure and ground state.", "The crystal lies 33 meV per atom above another structure of this formula, one built by analogy with a form of Na₂RuO₄, in space group P2_1/c.", "Without a U, the gap in r²SCAN of a compound with moments on an open d shell can be several times too narrow.", "The ground state leaves out spin–orbit coupling, which is strong on Ru, and can change or remove the moments, and with them the order and any gap."]}, "run_times": {"this_property": ["r²SCAN single point with electric field gradients (56 atoms, 48 k-points, spin-polarised): 54 s on 16 vCPUs (AMD EPYC).", "r²SCAN single point (56 atoms, 48 k-points, spin-polarised): 80 s on 16 vCPUs (AMD EPYC).", "Together these used 36 vCPU-minutes."]}}